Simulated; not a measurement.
{"what": "Modifying a surface, as before an etch: O replaced by 2 Cl, on bare amorphous Al₂O₃", "coverage": "3 exchanges in the cell, which is 2.7 per nm²", "series": "The coverage changes, through 1, 3, 6 and 8 in the cell.", "method": "Plane-wave PAW DFT in our DFT code, with a smooth cutoff centred on 570 eV, a Γ-centred 2×2 mesh, a dipole correction, and Gaussian smearing of 0.02 eV, extrapolated to zero. Slabs and gases were relaxed in r²SCAN+rVV10. RPBE, rev-vdW-DF2 and HSE06 are single points on the r²SCAN+rVV10 structures and lattice, and of those only rev-vdW-DF2 has dispersion. The cell keeps the untreated lattice, so a modified layer can be strained. Energies have no zero-point, thermal or spin–orbit terms, and none is a barrier. Each slab's energy had a search for lower electronic states, spin-polarised ones included (a lighter one in HSE06). Each gas is the lowest of a few shapes, in each functional's own lowest spin, which needn't be the measured ground state.", "starting_surface": "Al₃₆H₆O₅₇, over 110.9 Å². The slab was cut from a glass that the learned potential PET-MAD-S 1.6 quenched from the melt, and that r²SCAN+rVV10 relaxed to zero stress. Its lower part is held, and carries three split water molecules. That potential placed the water, and annealed the slab, and r²SCAN+rVV10 then chose among several forms. This is one patch of 1.1 nm² of one glass, whose sites differ from each other and from other patches'.", "search": "Basin hopping with short anneals, on the learned potentials PET-MAD-XS and PET-MAD-S (1.6), which have no spin, tried 5,745 structures, with the added atoms on the surface, in its bonds and beneath it. From the lowest, 200 more were tried on another learned potential. The lowest structures at a neighbouring coverage (after a further search) and with other added elements were also tried here, first on a learned potential. The surface's own atoms could move, but none was added or lost beyond the exchange, which fixes only the net composition. A structure didn't count if a molecule had come off, if two like added atoms had bonded, if one lay among the held atoms, or if it stood over 6 Å above the starting top. DFT calculated 17 of them and relaxed 9, with PET-MAD-S choosing the optimiser's steps. The lowest in this cell needn't be the real surface's form, nor one that it can reach.", "known_errors": "This surface's values haven't been checked against measurements. On elemental metals, r²SCAN+rVV10 overbound 14 measured adatoms by a mean 12% of their bonds (0.41 eV), and RPBE erred by 5%. Against nine measured enthalpies of reactions among main-group gases, the bare electronic energies were off by a mean 2% (0.16 eV) in r²SCAN+rVV10, 8% in RPBE, 5% in rev-vdW-DF2 and 2% in HSE06. Against four of tungsten's fluorides, which also lack spin–orbit coupling, r²SCAN+rVV10 overbound by a mean 7% (0.9 eV). Removal energies haven't been checked against measurements, and aren't etch rates. They can jump by several eV between coverages, with how well the hole heals. Of about 1,600 whose remaining atoms another calculation also reached, a fifth were over 10% lower with the rest in its lowest known form. RPBE's removal energies can be far below the others'. In one test each on Si, TiN and HfO₂, relaxing the slabs in RPBE at its own volume raised them by 1, 5 and 19% (up to 0.65 eV), which closed under a fifth of that difference. A second search, twice as hard and from another seed, ended over 0.05 eV a cell above or below the first in 3 of 78 plain overlayers, and in 33 of 76 rebuilt layers. Those 33 differed by a median 3% of the mean reaction energy (0.04 eV), and four by over 10%. On the same structures and one k-point, VASP differed from our DFT code by a mean 0.7% in both 173 reaction energies (0.01 eV) and 100 removal energies (0.03 eV). Lower structures can still have been missed. A rebuilt layer's shift of levels depends on the structure that its search ended in, which all the methods share. In 76 such layers a second search moved it by a mean 22% (0.24 eV) in r²SCAN+rVV10, and by up to 2 eV, with a change of sign. It moved 78 plain overlayers' shifts by a mean 4%, and seven of those by 0.05 to 0.5 eV.", "lowest_structure_in_r²SCAN+rVV10": "Back bonds broken in the cell, besides those of the atoms that were exchanged: 1. Added atoms that lie beneath a neighbour: 0. Atoms other than H, N, O, S and halogens that lie over 1.2 Å from the starting places that they best match: 1 Al (up to 1.8 Å). New bonds among the surface's own atoms: 3 Al–O.", "reaction_energies_eV (negative is downhill)": [{"reaction": "O(surface) + 2 HCl(g) → 2 Cl(surface) + H₂O(g)", "mean_from_the_starting_surface": {"r²SCAN+rVV10": -1.55, "RPBE": -1.05, "rev-vdW-DF2": -1.4, "HSE06": -1.34}, "methods_on_its_sign": "they agree", "mean_from_1_to_3_in_the_cell": {"r²SCAN+rVV10": -1.21, "RPBE": -0.72, "rev-vdW-DF2": -1.07, "HSE06": -1.02}}, {"reaction": "O(surface) + Cl₂(g) → 2 Cl(surface) + 1/2 O₂(g)", "mean_from_the_starting_surface": {"r²SCAN+rVV10": -0.99, "RPBE": -0.5, "rev-vdW-DF2": -0.7, "HSE06": -0.68}, "methods_on_its_sign": "they agree"}], "taking_off_an_atom": {"about": "The energy to take one atom of the surface into the gas, alone or with ligands from within 5 Å. PET-MAD-S ranked up to 12 unlike atoms that have enough within that reach, mostly with only their own and the nearest others, and DFT relaxed what the easiest of those left behind. That had no further search, so each value is an upper bound on its reaction's energy in this cell. A lone atom was taken from a modified site. Bonds and moves are net changes, since a like atom can drop into the hole. Only these products were tried.", "from_this_surface": [{"leaves_as": "AlCl₃(g)", "its_unpaired_electrons_in_r²SCAN+rVV10": 0, "energy_eV": {"r²SCAN+rVV10": 4.53, "RPBE": 2.82, "rev-vdW-DF2": 4.12, "HSE06": 3.75}, "methods_on_the_sign": "they agree", "bonds_cut": {"Al–O": 2, "Al–Cl": 2}, "its_ligands": "It had 2 of its 3 ligands, and took 1 from other atoms.", "atoms_tried": 10, "largest_move_of_the_rest_Å": 0.42}]}, "the_modified_layer": {"about": "All in r²SCAN+rVV10, as means over each group. For the surface's own atoms, two numbers are the values before and after the modification. Bonds are judged by distance. A back bond joins two of the starting surface's atoms, other than H and terminal groups, and counts as broken once it's 25% longer or another atom has gone into it. ICOHP (more negative for a stronger covalent bond, and not a bond energy) and the bond order ICOBI come from our DFT code's own, still provisional projection, and compare only between bonds of the same elements. Bader's charges are left out where their basins are in doubt. Löwdin's depend on the projection, and show only trends.", "added_atoms": [{"atoms": "5 Cl, bonded to 1 Al", "height_over_those_Å": 1.56, "Bader_charge_e": -0.82, "Löwdin_charge_e": -0.26, "Cl–Al": {"length_Å": 2.116, "range_Å": [2.06, 2.17], "ICOHP_eV": -7.33, "ICOBI": 0.85}}, {"atoms": "1 Cl, bonded to 2 Al", "height_over_those_Å": 1.02, "Bader_charge_e": -0.83, "Löwdin_charge_e": -0.15, "Cl–Al": {"length_Å": 2.286, "range_Å": [2.2, 2.37], "ICOHP_eV": -4.78, "ICOBI": 0.55}}], "lowest_and_highest_added_atom_over_the_starting_top_Å": [-0.58, 1.99], "mean_distance_to_the_nearest_like_added_atom_Å": {"Cl": 3.47}, "the_surface's_atoms": [{"atoms": "5 Al, bonded to 1 Cl of the added atoms", "rise_Å": 0.22, "Bader_charge_e": [2.58, 2.56], "change_of_Löwdin_charge_e": -0.14, "back_bonds_an_atom": {"before": 4.2, "kept": 3.4, "broken": 0.2, "lost_in_the_exchange": 0.6}, "kept_back_bonds": {"to": "O", "length_Å": [1.797, 1.806], "ICOHP_eV": [-5.8, -5.51], "ICOBI": [0.536, 0.507]}}, {"atoms": "1 Al, bonded to 2 Cl of the added atoms", "rise_Å": 0.8, "Bader_charge_e": [2.54, 2.53], "change_of_Löwdin_charge_e": -0.29, "back_bonds_an_atom": {"before": 3.0, "kept": 1.0, "lost_in_the_exchange": 2.0, "new": {"O": 1.0}}, "kept_back_bonds": {"to": "O", "length_Å": [1.765, 1.784], "ICOHP_eV": [-5.41, -5.2], "ICOBI": [0.511, 0.5]}}], "broken_back_bonds_in_the_cell": 1}, "levels_eV": {"about": "The edges are the highest filled and lowest empty levels on the mesh, from the vacuum over the top face. The whole slab's are often states of its untreated back, so the upper half's take only levels with a third or more of their weight above about the starting slab's middle, and can jump by 1 eV or more as a level crosses that share. They are a thin slab's, which may be surface states, and aren't the bulk's ionisation energy or electron affinity.", "edges": {"r²SCAN+rVV10": {"before": {"whole_slab": [-7.21, -2.87], "upper_half": [-7.21, -2.87]}, "after": {"whole_slab": [-7.89, -3.56], "upper_half": [-7.89, -3.56]}}, "HSE06": {"before": {"whole_slab": [-8.04, -2.64], "upper_half": [-8.04, -2.64]}, "after": {"whole_slab": [-8.55, -3.35], "upper_half": [-8.55, -3.35]}}}, "rise_of_the_vacuum_level_over_the_held_atoms'_potential": {"r²SCAN+rVV10": 0.73, "RPBE": 0.75, "rev-vdW-DF2": 0.68, "HSE06": 0.75}}, "other_structures": {"others_that_r²SCAN+rVV10_relaxed_to_within_0.01_to_0.2_eV_a_cell": 2, "some_with_other_sites_or_bonds (which needn't be the next lowest)": [{"r²SCAN+rVV10_energy_above_this_one_eV_a_cell": 1.24, "added_atoms": "4 Cl bonded to 1 Al; 2 Cl bonded to 2 Al. Broken bonds of the surface's own: 0. New ones: 3."}]}, "structure": {"about": "Relaxed in r²SCAN+rVV10, in Cartesian Å, and without its 57 deepest atoms.", "cell": [[10.363, 0.0, 0.0], [-0.074, 10.699, 0.0], [0.0, 0.0, 30.0]], "added": ["Cl 0.75 4.69 14.09", "Cl 4.81 0.04 13.45", "Cl 8.65 6.97 12.72", "Cl 7.35 2.14 12.61", "Cl 1.32 8.30 12.12", "Cl 3.19 3.80 11.51"], "others": ["Al 10.17 5.41 12.40", "O 8.89 4.43 11.54", "Al 5.02 0.11 11.36", "Al 8.78 2.63 11.05", "Al 7.64 5.68 11.01", "O 6.12 4.69 10.92", "O 0.72 5.57 10.87", "O 3.61 6.76 10.87", "O 6.50 7.10 10.77", "O 6.41 9.95 10.76", "O 9.25 0.91 10.73", "Al 2.90 8.42 10.69", "O 3.61 9.98 10.63", "O 5.09 1.67 10.49", "Al 2.41 5.47 10.47", "Al 5.15 6.07 10.33", "O 0.03 2.99 10.21", "Al 7.89 10.67 10.12", "Al 5.92 3.18 10.03", "Al 6.82 8.48 9.82", "Al 9.99 4.65 9.76", "O 8.50 9.03 9.70", "Al 0.45 1.29 9.66", "O 0.80 10.20 9.55", "O 7.64 2.84 9.53", "O 8.57 5.80 9.50", "O 2.25 1.46 9.24", "Al 3.94 1.80 9.09", "O 2.61 8.46 8.90", "Al 10.07 8.99 8.90", "Al 2.49 10.33 8.72", "O 4.65 3.37 8.71", "O 2.46 5.59 8.70", "O 5.22 5.90 8.63", "O 7.22 0.43 8.51", "O 0.12 7.31 8.50", "O 4.33 0.24 8.24", "O 6.11 8.49 8.19", "O 9.79 1.39 8.16"]}, "beyond_DFT": {"method": "The RPA is exact exchange and the random-phase approximation's correlation on PBEsol's orbitals, in our DFT code, as single points without spin on the r²SCAN+rVV10 structures, and rSE adds renormalised single excitations. The slabs have one shifted k-point, or 2×2 where that needed a large correction, and 10 Å or more of vacuum, and the response a cutoff of 200 eV, with our DFT code's own corrections for the mesh and that cutoff. A 2×2 mesh moved three such energies by at most 2%, and six with large corrections by 1 to 22% (about 0.02 eV at most). 400 eV moved three on Si(100) by about 1%. These values haven't been checked against measurements.", "k_mesh": "1×1", "reaction": "O(surface) + 2 HCl(g) → 2 Cl(surface) + H₂O(g)", "mean_from_the_starting_surface_eV": {"RPA": -1.36, "RPA+rSE": -1.36}}, "run_times": ["r²SCAN+rVV10 relaxation of the starting surface in our DFT code, with other functionals' single points (99 atoms): 1,185 s on 16 vCPUs (Intel Xeon).", "r²SCAN+rVV10 relaxations of a gas in our DFT code, with other functionals' single points, 5 runs (2 to 4 atoms): 64 to 800 s each on 8 vCPUs (AMD EPYC).", "relaxations with the treatment undone, on the learned potential PET-MAD-S (1.6): 139 s on 16 vCPUs (AMD EPYC).", "HSE06 single points in our DFT code, from r²SCAN+rVV10's states (99 atoms): 407 s on 32 vCPUs (Intel Xeon).", "basin hopping on the learned potentials PET-MAD-XS and PET-MAD-S (1.6), 3 runs (102 atoms): 1,946 to 2,110 s each on 16 vCPUs (AMD EPYC).", "random changes to structures, with no calculation: 7 s on 4 vCPUs (AMD EPYC).", "relaxations with a learned potential, and not DFT, 4 runs (102 atoms): 2 to 24 s each on one shared H100.", "r²SCAN+rVV10 relaxations of a coverage's candidates in our DFT code, with other functionals' single points (102 atoms): 2,248 s on 16 vCPUs (Intel Xeon).", "r²SCAN+rVV10 relaxations of the surfaces that products leave behind, in our DFT code, with other functionals' single points (98 atoms): 448 s on 16 vCPUs (Intel Xeon).", "HSE06 single points in our DFT code, from r²SCAN+rVV10's states (102 atoms): 40 s on one H100.", "the RPA on PBEsol's orbitals, in our DFT code, 4 runs (2 to 102 atoms): 12 to 50 s each on one H100."]}